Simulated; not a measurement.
{"formula": "MgRu3B4", "space_group": "Cmcm", "property": "optical response and colour of a metal", "method": {"name": "r²SCAN", "program": "dft", "known_error": "In our tests on 21 metals, its reflectance near 633 nm missed the measured one by 4 percentage points in the median, but by 19 to 28 in copper, TiN and AuAl₂, and in an earlier test by 38 in VN."}, "notes": ["The spectrum is that of independent particles, without local fields or spin–orbit coupling. The free electrons' damping isn't calculated, but taken as 0.1 eV. The transitions between bands are smeared by 0.1 eV, and their lifetimes, which would smooth peaks and dips, are left out.", "A reflectance is a flat surface's at normal incidence, and the colour is that of its mirror reflection in daylight. They and ε are means over polarisations. The film is free-standing and has that mean ε, and the sunlight is AM1.5G. The sphere is far smaller than the wavelength, and a value for a range is a mean over photon energy.", "The lowest plasmon is taken as the first energy at which ε₁ rises through zero with an ε₂ under 2, or under 5 if that zero is sharp. The strongest peak of energy loss can lie far higher. Over 8 eV ε₁ often grazes zero, so the plasmon can be many eV wide, and another zero could have counted. Its energy hasn't been tested against measurement."], "structure": {"cell": {"a": 2.893, "b": 11.776, "c": 9.685}, "sites": [["Mg", "4a", 0, 0, 0], ["Ru", "4c", 0, 0.4801, 0.25], ["Ru", "8f", 0, 0.3032, 0.6069], ["B", "4c", 0, 0.1226, 0.25], ["B", "4c", 0, 0.843, 0.25], ["B", "8f", 0, 0.3369, 0.1118]], "relaxed_in": "r²SCAN", "starting_structure": "a guess, made by putting other elements into another crystal's structure, and relaxing or resizing it with learned potentials"}, "values": {"unscreened_plasma_energy_of_free_electrons_eV": 3.38, "least_unscreened_plasma_energy_over_polarisations_eV": 1.77, "polarisation_of_plasmon_and_onset": "along a", "lowest_plasmon_eV": 23.78, "interband_onset_eV": null, "reflectance_percent": {"450 nm": 48, "550 nm": 46, "633 nm": 47, "650 nm": 47}, "permittivity_at_633_nm": {"ε1": 14, "ε2": 17}, "interband_ε2": {"0.5 eV": 30, "0.75 eV": 19, "1 eV": 12, "1.25 eV": 9.5, "1.5 eV": 14, "2 eV": 17, "3 eV": 15, "5 eV": 11}, "colour_CIELAB": {"L*": 74, "a*": 0, "b*": -1, "C*": 1}, "sunlight_absorbed_by_an_opaque_piece_percent": 52, "daylight_through_a_10_nm_film_percent": 23, "width_of_hyperbolic_range_eV": 0.15, "absorption_of_a_small_sphere_in_water_um2_per_um3": {"400 to 700 nm": 9.9, "700 to 1350 nm": 5.5}, "mean_interband_ε2_from_800_to_2500_nm": 15}, "ground_state": {"method": "r²SCAN", "program": "dft", "energy_above_hull_meV_per_atom": 17, "magnetic_order": "none"}, "notes_on_the_results": {"notes": ["The free electrons' plasma energy is 3.38 eV (4.0 along a, 1.8 along b and 3.9 along c). The plasmon is given for light polarised along a, where the crystal conducts best. That polarisation's ε₁ first rises through zero at 1.05 eV, but with an ε₂ of 6.6 that is too damped to count as a plasmon. The lowest zero that is sharp, or has little loss, is the plasmon at 23.78 eV.", "Up to 8 eV, the mean ε₂ of the transitions between bands has a local peak of 20 at 2.6 eV. For light polarised along a, the ε₂ of the transitions between bands is already over 1 at 0.3 eV, the lowest energy that is looked at, so no onset is given. A clear window, in which it stays under 1 just above the plasmon, is looked for only where the plasmon lies under 5 eV.", "At 633 nm, depending on the polarisation, it reflects 43% along a, 51% along b and 46% along c, a contrast of 8 points.", "Between 0.5 and 5 eV, a small sphere of it in water absorbs with its most prominent peak at 1.19 eV, where its cross-section for each volume is 8.3 μm² per μm³ and ε is −2.0 + 8.4i for the polarisation that absorbs most. By 5 eV that cross-section has risen further, to 45. The sphere's plasmon needs ε₁ near −3.5 and a small ε₂.", "From 0.73 eV to 0.88 eV the crystal is hyperbolic: ε₁ is negative for one polarisation and positive for another, and in both larger in size than ε₂. The loss matters least at 0.82 eV, where ε is −12 + 9.7i along a, 21 + 16i along b and −26 + 28i along c. Its lower end is set by the positive ε₁, and just beyond it ε is 18 + 19i along b. Its upper end is set by the negative ε₁, and just beyond it ε is −7.7 + 8.0i along a."]}, "run_times": {"this_property": ["r²SCAN single point with independent-particle optics (16 atoms, 432 k-points, 216-point k-mesh for the optics, 158 bands, k·p interpolation between the k-points): 46 s on 16 vCPUs (AMD EPYC)."]}}